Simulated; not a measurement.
{"formula": "Li2Ac3OsO9", "space_group": "P-3m1", "property": "plasma frequency and Fermi velocity", "method": {"name": "r²SCAN", "program": "The DFT code and BoltzTraP2 26.3.1", "known_error": "In our tests on 28 metals, its plasma frequencies missed the measured ones by 13% in the median and were mostly too high, most of all in the magnets Fe and FeSn, at 1.7 and 2.6 times the measured."}, "notes": ["BoltzTraP2 interpolated the bands from 885 irreducible k-points. The sums over the Fermi surface are at 300 K, without spin–orbit coupling. The plasma frequency is Drude's, unscreened. All electrons are taken to have one mean free path λ, which isn't calculated. Correlations that make electrons heavier are left out.", "These are the figures of the magnetic order that is given, and can change much with that order.", "The remaining notes are on the crystal's structure and ground state.", "Without a U, r²SCAN can turn an insulating oxide or halide with moments into a metal.", "The magnetic orders were compared without spin–orbit coupling, which is strong on Os, and can change which is lowest.", "r²SCAN can give a metal moments that are too large, or that the real one lacks, and can choose the wrong order."], "caution": "Some of these results are doubtful; see the notes after them.", "values": {"plasma_frequency_eV": 0.95, "rms_fermi_velocity_1e5_m_per_s": 1.28, "resistivity_times_mean_free_path_1e-16_ohm_m2": 74.9, "lowest_plasma_frequency_eV": 0.63, "highest_plasma_frequency_eV": 1.08, "resistivity_times_mean_free_path_along_best_axis_1e-16_ohm_m2": 59.5, "resistivity_times_mean_free_path_along_worst_axis_1e-16_ohm_m2": 156, "spin_polarisation_of_current_percent": 100}, "structure": {"cell": {"a": 5.61, "c": 6.922}, "sites": [["Li", "2d", "1/3", "2/3", 0.166], ["Ac", "1a", 0, 0, 0], ["Ac", "2d", "1/3", "2/3", 0.7288], ["Os", "1b", 0, 0, 0.5], ["O", "3e", 0.5, 0, 0], ["O", "6i", 0.157, 0.843, 0.3404]], "relaxed_in": "r²SCAN", "starting_structure": "a calculated one from the Alexandria database"}, "ground_state": {"method": "r²SCAN", "program": "dft", "energy_above_hull_meV_per_atom": 47, "magnetic_order": "ferromagnetic"}, "notes_on_the_results": {"notes": ["The plasma frequency is 1.08 eV in the ab plane and 0.63 along c, with a root mean square of 0.95.", "The resistivity times λ is 59.5 × 10⁻¹⁶ Ω m² in the ab plane and 156 along c, with a harmonic mean of 74.9.", "The mean plasma frequency is 0.95 eV for the majority spin and 0.00 eV for the minority spin, which add in squares. In these sums the two spins have 0.27 and 0.00 states per eV and atom. With one relaxation time, the current's spin polarisation is 100%, in favour of the majority spin.", "In this method it has few carriers, whose number rests on a slight overlap of the bands, so these figures are only rough.", "The remaining notes are on the crystal's structure and ground state.", "The Os ions lie on a symmetry axis and, by a rough count from the net moment, may have their d level partly filled. Uniform strains that split it led to no clearly lower state, but no run started from a Jahn–Teller distortion that alternates from ion to ion. So r²SCAN could have missed a gap that needs such a distortion, or an order of the orbitals or charges."]}, "run_times": {"this_property": ["r²SCAN single point with band energies, 8 runs (15 atoms, 1,152 k-points, spin-polarised): from 89 s (bands at 394 k-points) to 3.1 min (bands at 442 k-points) on 16 vCPUs, summing to 19 min.", "BoltzTraP2, band interpolation and Boltzmann transport, 4 runs (15 atoms, 8 bands): from 4 s (60 irreducible k-points) to 8 s (885 irreducible k-points) on 4 vCPUs (AMD EPYC), summing to 20 s.", "Together these used 5.2 vCPU-hours."]}}